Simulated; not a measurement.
{"film": "amorphous In–Ga–Zn oxide (In:Ga:Zn = 2:1:3)", "defect": "an added water molecule", "series": "Water molecules in amorphous In–Ga–Zn oxide (In:Ga:Zn = 2:1:3), from site to site", "method": "Plane-wave PAW DFT in our DFT code, at the one k-point (¼, ¼, ¼) and at the film's own fixed lattice. r²SCAN found the structures, with the middle of a smooth cutoff at 330 eV in the searches and then at 540 eV. HSE06, DD-PBE0 and HISS are single points at those structures, at 510 eV. DD-PBE0 has 1/ε∞ = 0.26 of exact exchange, by the film's calculated ε∞, and HISS is a double range-separated hybrid. An even number of electrons was relaxed without spin, and then tested for a lower magnetic state in r²SCAN, but not in the hybrids. \"HSE06, relaxed\" is no single point, but has each structure converged again in HSE06. At each charge DFT relaxed starting structures about the site. Where a first round of those gave a form of the wanted sort, with an even number of electrons, a learned potential proposed more. The lowest form of that sort was taken, which needn't be the lowest in the cell. Where hops were searched, it then settled, step by step, into any lower minimum that it reaches with its charge kept, either over less than 0.2 eV or, if that minimum is no hop away, by a way no higher than its lowest hop. The film wasn't annealed about it. Only the neutral molecule was searched, whole or split into two hydroxyls. For those, each H in turn was also tried on every O within 6 Å of the chosen one, so they needn't be neighbours. The first starts lay within about 3.5 Å of the chosen O, and were followed wherever they relaxed to. No dispersion correction was added, which would lower a molecule's energy in the film. Its turning and rattling are treated as harmonic vibrations, which is crude in a wide void. A formation energy counts from the free molecule at rest. The edges are from a 2×2×2 mesh through Γ. Electrons that spread over more than a quarter of the atoms are the band's, and give no value. Atoms' charges and spins, lengths and harmonic wavenumbers are r²SCAN's, the last with all but the defect's own atoms held. A free energy adds the ideal gases, those atoms' modes and an O₂'s spin states, less the chosen O's three modes for each O of the film that those atoms include or replace, and no other change in the film's vibrations or edges. To see whether the glass itself had relaxed, each of r²SCAN's forms was undone and relaxed, which can miss a gain. A form one hop away wasn't, and may include one. It's the end of a hop that was recorded, and others may end lower. In, Ga and Zn count as bonded to O, F or N within 2.65, 2.35 and 2.5 Å, and to Cl within 0.35 more. Two anions are bonded within 2.1 Å, or 2.3 with Cl. A metal's count of O leaves out an added O₂. Its bond to O is broken or made if it passes that length by 0.15 Å on both sides. Coordinates are in Å from the middle of the defect's anions, or from the O that has most of a lone hole, as are a form's distances to the chosen site and to other forms. The film's change leaves out any atom that is added or taken out, with its bonds.", "film's_making": "The film is modelled by 7 cubic, periodic and stoichiometric cells of 162 atoms, with no surface and no hydrogen of their own. A learned potential cooled each from a melt, at 10 K/ps from 1,900 to 700 K, at no pressure. 3 more of this film's cells were dropped for beginning to crystallise. r²SCAN relaxed the cells to zero pressure, though a cube keeps a shear stress of about 1 GPa, and aged them: it put a vacancy (neutral, and +2) or a proton at each O, or a hydride beside each metal atom, relaxed, undid that and relaxed again, and kept any form that was over 0.04 eV lower with no O–O or metal–metal bond. A wider search can still find lower ones. A sputtered or ALD film isn't made so, and its structure may differ.", "known_errors": "At 30 sites of ten such defects in three compositions, r²SCAN's search was repeated with up to twice the starts and other random shakes. Of their 55 forms, 51 kept their energy within 0.05 eV. The other four differed by 0.3 to 0.5 eV (20 to 35% of r²SCAN's mean gap), two each way, so a search can miss a lower form. In cells four times as large, relaxed again in r²SCAN at the lower cutoff and with no new search, 55 formation energies moved by 0.13 eV, and 39 levels by 0.12 (root mean squares; both about 9% of that gap). Those of charged added O, of two holes and of two trapped electrons moved by up to 0.5. At the same structures, 16 r²SCAN levels differed in VASP by 0.04 eV, and 47 formation energies by 0.08 (root mean squares; 3 and 6% of that gap).", "lab_check": "No energy or level of this defect in an amorphous film was compared with a measurement, so those and their trends with composition are unchecked. In crystals, the enthalpies of making Zn(OH)₂, GaOOH and In(OH)₃ from their metals' oxides and water vapour were compared with measured ones, at 298 K and with r²SCAN's harmonic modes. HSE06's were 20% off (0.14 eV for each H₂O; a root mean square), within our bar of 0.2 eV, DD-PBE0's 19%, HISS's 18% and r²SCAN's 6%. HSE06's changes between metals were off by 97% of the measured changes (0.2 eV), which misses our bar of 50%, mostly as it binds GaOOH's water too weakly. The other hybrids' were about as far off, and r²SCAN's by 25%.", "cell": {"atoms": "In24 Ga12 Zn36 O90", "side_Å": 12.76, "film's_density_g/cm³": 6.06}, "site": "cell 7, site 149, an O that was chosen beside its cell's widest void", "cell's_gap_eV": {"r²SCAN": 1.11, "HSE06": 2.24, "DD-PBE0": 3.03, "HISS": 3.15, "HSE06, relaxed": 2.29}, "charges": [{"charge": "0", "starting_structures": "173", "it_is": "two hydroxyls", "its_anions": [{"atom": "O", "its_metals_(and_how_many_O_each_has)": "Zn at 1.97 Å (4 O), Zn at 2.08 Å (4 O), In at 2.26 Å (5 O)", "Bader_charge_e": -1.28}, {"atom": "O", "its_metals_(and_how_many_O_each_has)": "Ga at 1.84 Å (4 O), Zn at 2.04 Å (4 O)", "Bader_charge_e": -1.3}], "hydrogen": [{"nearest_O_Å": 0.989, "next_O_Å": 1.77, "between_those_O_Å": 2.72, "nearest_O's_metals": "Ga at 1.84 Å (4 O), Zn at 2.04 Å (4 O)", "other_H_Å": 6.554, "Bader_charge_e": 0.64}, {"nearest_O_Å": 0.982, "next_O_Å": 1.98, "between_those_O_Å": 2.95, "nearest_O's_metals": "Zn at 1.97 Å (4 O), Zn at 2.08 Å (4 O), In at 2.26 Å (5 O)", "other_H_Å": 6.554, "Bader_charge_e": 0.61}], "from_the_chosen_site_Å": 4.11, "film's_change": {"furthest_move": "Zn by 1.82 Å", "move_over_0.5_Å": "1 Zn and 1 O", "bonds_broken": "1 In–O, 1 Ga–O and 1 Zn–O"}, "atoms_within_3.5_Å_xyz": "O -0.71 1.16 -0.92; Ga 1.44 0.05 0.92; O 1.09 -1.30 -0.33; O -0.09 -0.14 2.04; Zn -1.37 -0.44 -1.76; Zn -1.89 -0.46 1.39; O -1.77 -1.69 -0.14; O 1.77 1.69 0.14; Zn 0.93 1.88 -1.71; In 0.03 -3.03 0.12; In -1.29 2.76 0.43; H 1.89 2.45 0.76; O -2.78 1.23 1.01; H -2.57 -2.22 -0.36; O 2.51 -0.90 2.14; O 2.39 0.81 -2.40", "its_own_atoms'_wavenumbers_cm⁻¹": [3406, 3235, 998, 970, 931, 890, 532, 437, 420, 340, 325, 190], "formation_energy_eV": {"r²SCAN": -1.07, "HSE06": -0.76, "DD-PBE0": -0.79, "HISS": -0.9, "HSE06, relaxed": -0.76}, "to_add_for_a_free_energy_eV": {"against": "0.01 bar of H₂O", "100 °C": 0.87}, "lowest_form_of_the_other_sort": {"it_is": "a whole molecule", "its_anions": [{"atom": "O", "its_metals_(and_how_many_O_each_has)": "Zn at 2.11 Å (4 O)", "Bader_charge_e": -1.27}], "hydrogen": [{"nearest_O_Å": 0.981, "next_O_Å": 1.86, "between_those_O_Å": 2.75, "nearest_O's_metals": "Zn at 2.11 Å (4 O)", "other_H_Å": 1.569, "Bader_charge_e": 0.62}, {"nearest_O_Å": 0.995, "next_O_Å": 1.69, "between_those_O_Å": 2.68, "nearest_O's_metals": "Zn at 2.11 Å (4 O)", "other_H_Å": 1.569, "Bader_charge_e": 0.63}], "from_the_chosen_site_Å": 2.82, "film's_change": {"furthest_move": "Zn by 0.37 Å"}, "atoms_within_3.5_Å_xyz": "O 0.00 0.00 0.00; H -0.30 -0.62 -0.70; H 0.46 -0.57 0.67; Zn 1.26 1.69 0.15; O 1.50 -1.36 1.75; O 0.94 1.54 2.04; O -1.38 -2.05 -1.21; O -1.28 1.39 -2.09; O 2.82 0.69 -0.35; Zn -2.29 -1.88 0.53; O -1.40 -1.97 2.13; O -3.34 -0.28 -0.06; Zn -1.25 2.98 -1.09; In -2.76 -0.09 -2.09; Ga 1.66 0.13 3.04", "its_own_atoms'_wavenumbers_cm⁻¹": [3426, 3118, 1680, 902, 722, 693, 308, 268, 145], "formation_energy_eV": {"r²SCAN": -0.8, "HSE06": -0.51, "DD-PBE0": -0.53, "HISS": -0.63, "HSE06, relaxed": -0.51}, "to_add_for_a_free_energy_eV": {"against": "0.01 bar of H₂O", "100 °C": 0.84}}}], "two_hydroxyls_over_the_whole_molecule_eV": {"r²SCAN": -0.27, "HSE06": -0.25, "DD-PBE0": -0.26, "HISS": -0.27, "HSE06, relaxed": -0.25}, "note_on_the_runs": "A run of rough relaxations has up to four, with the time of all and the steps of the longest.", "run_times": ["rough r²SCAN relaxations of a search, in our DFT code, 46 runs (162 to 165 atoms): 75 to 2,598 s each on 4 vCPUs (AMD EPYC, Intel Xeon).", "relaxations with a learned potential, and not DFT (165 atoms): 5 s on one shared H100.", "r²SCAN relaxation and single point, in our DFT code, 2 runs (165 atoms): 226 to 668 s each on 8 vCPUs (AMD EPYC, Intel Xeon).", "single points in HSE06, DD-PBE0, HISS, with the search for lower states, in our DFT code, 3 runs (162 to 165 atoms): 43 to 81 s each on one H100.", "HSE06 relaxation and single point, in our DFT code, 2 runs (165 atoms): 26 to 41 s each on one H100.", "r²SCAN force constants by finite differences, in our DFT code, 3 runs (162 to 165 atoms): 201 to 1,122 s each on 8 vCPUs (AMD EPYC, Intel Xeon).", "the molecule H₂O in each method, with its modes, in our DFT code (3 atoms): 463 s on 8 vCPUs (Intel Xeon).", "rough r²SCAN relaxations of a search, in our DFT code (162 atoms): 7 s on one H200.", "r²SCAN relaxation and single point, in our DFT code (162 atoms): 12 s on one H200.", "HSE06 relaxation and single point, in our DFT code (162 atoms): 19 s on one H200.", "single points in r²SCAN, HSE06, DD-PBE0, HISS, with the search for lower states, in our DFT code (162 atoms): 110 s on one H200.", "single points in HSE06, with the search for lower states, in our DFT code (162 atoms): 32 s on one H200."]}